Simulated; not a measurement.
{"formula": "Ba4SrIn5Sn", "space_group": "P-6m2", "property": "relaxed structure and formation energy", "method": {"name": "r²SCAN", "program": "dft", "known_error": "On alloys and other crystals with few anions or none in our tests, it missed measured formation enthalpies by 0.05 eV per atom and volumes by 1.5% on average. Its competing phases and elements may have used any of our builds. Put on one zero, their energies agreed within 0.13 meV per atom in nine of ten, but about one magnetic run in fifty ended in another state."}, "notes": ["A learned potential took the relaxation's first steps, and DFT finished it. No distortion of lower symmetry was looked for, except any that an order of spins or orbitals brings, so the crystal may be unstable against one.", "The values with spin–orbit coupling rest on a further run, with no atom moved. All the others leave it out.", "The hull is built from a list of measured and predicted phases of these elements, in the same method. Most of those were relaxed by a learned potential and then loosely by DFT, which in a few left the potential's cell as it was.", "The states at the Fermi level are averaged over about 0.1 eV.", "A label such as Ba1 counts that element's sites, in the structure's order.", "Our list of phases has no other structure of this formula, so none was compared.", "r²SCAN puts grey tin, the reference for Sn, about 0.1 eV per atom too far below white tin, the metal (against the real difference in Mehl et al., arXiv:2010.07168). So a metal's formation energy can be about 0.1 eV too high for each Sn atom, as our fit to measured intermetallics also finds, with a wide scatter. That changes its energy above the hull only where elemental Sn is a competing phase."], "structure": {"cell": {"a": 6.294, "c": 11.375}, "sites": [["Ba", "2g", 0, 0, 0.3225], ["Ba", "2h", "1/3", "2/3", 0.1959], ["Sr", "1e", "2/3", "1/3", 0], ["In", "2i", "2/3", "1/3", 0.2982], ["In", "3k", 0.4917, 0.5083, 0.5], ["Sn", "1a", 0, 0, 0]], "relaxed_in": "r²SCAN", "before_relaxation": {"source": "a calculated one from the Open Quantum Materials Database", "space_group": "P-6m2", "cell": {"a": 6.289, "c": 11.42}, "sites": [["Ba", "2g", 0, 0, 0.3215], ["Ba", "2h", "1/3", "2/3", 0.1924], ["Sr", "1e", "2/3", "1/3", 0], ["In", "2i", "2/3", "1/3", 0.2926], ["In", "3k", 0.4929, 0.5071, 0.5], ["Sn", "1a", 0, 0, 0]]}}, "values": {"formation_energy_eV_per_atom": -0.629, "energy_above_hull_meV_per_atom": 50, "cohesive_energy_eV_per_atom": 2.92, "band_gap_eV": 0.0, "states_at_fermi_level_per_eV_per_atom": 0.31, "unenhanced_sommerfeld_coefficient_mJ_per_K2_per_mol_of_atoms": 0.72, "density_g_per_cm3": 5.66, "volume_Å3_per_atom": 35.48, "magnetic_order": "none", "formation_energy_with_spin_orbit_eV_per_atom": -0.633, "band_gap_with_spin_orbit_eV": 0.0, "states_at_fermi_level_with_spin_orbit_per_eV_per_atom": 0.32, "dimensions_of_bonding": 3, "is_polar": false, "nearest_neighbours_Å": {"In–In": 2.98, "Sr–In": 3.39, "Sr–Sn": 3.63, "Ba–In": 3.64}, "neighbours": {"Ba1": "9 In (3 at 3.64 and 6 at 3.74 Å), 1 Sn at 3.67 Å and 4 Ba (3 at 3.91 and 1 at 4.04 Å)", "Ba2": "6 In (3 at 3.82 and 3 at 3.87 Å), 4 Ba (3 at 3.91 and 1 at 4.46 Å), 3 Sr at 4.26 Å and 3 Sn at 4.26 Å", "Sr": "2 In at 3.39 Å, 3 Sn at 3.63 Å and 6 Ba at 4.26 Å", "In1": "3 In at 2.98 Å, 1 Sr at 3.39 Å and 6 Ba (3 at 3.64 and 3 at 3.82 Å)", "In2": "6 In (2 at 2.98, 2 at 2.99 and 2 at 3.30 Å) and 6 Ba (4 at 3.74 and 2 at 3.87 Å) [icosahedron]", "Sn": "3 Sr at 3.63 Å and 8 Ba (2 at 3.67 and 6 at 4.26 Å)"}, "lowest_mixture_of_other_formulas": [{"formula": "BaIn2", "space_group": "Imma", "share_of_atoms": 0.545, "formation_energy_eV_per_atom": -0.655, "structure_is_from": "the Materials Project"}, {"formula": "BaSrSn", "space_group": "Pnma", "share_of_atoms": 0.273, "formation_energy_eV_per_atom": -0.791, "structure_is_by_analogy": true}, {"formula": "BaIn", "space_group": "Cmcm", "share_of_atoms": 0.182, "formation_energy_eV_per_atom": -0.579, "structure_is_from": "the Materials Project"}], "energy_above_that_mixture_meV_per_atom": 50}, "notes_on_the_results": {"notes": ["The formation energy is relative to bcc Ba, fcc Sr (ferromagnetic in r²SCAN, unlike the real metal; the moments lower that metal by about 8 meV per Sr atom), tetragonal In and grey Sn.", "No moments survive from a start with parallel spins."]}, "run_times": {"relaxation_and_ground_state": ["The learned potential PET-MAD, first guess at the structure, which DFT may not use (11 atoms): 12 s on 4 vCPUs (AMD EPYC).", "r²SCAN single point, 3 runs (11 atoms): from 14 s (108 k-points, light settings) to 24 s (108 k-points, spin-polarised, light settings) on 4 vCPUs (AMD EPYC), summing to 61 s.", "r²SCAN relaxation, 2 runs (11 atoms): 17 s (144 k-points, 6 steps) and 20 s (320 k-points, 4 steps) on 16 vCPUs (AMD EPYC).", "r²SCAN single point with band energies (11 atoms, 196 k-points, bands at 84 k-points): 20 s on 16 vCPUs (AMD EPYC).", "r²SCAN single point with density of states (11 atoms, 75 k-points, 600-point k-mesh for the density of states): 32 s on 4 vCPUs (AMD EPYC).", "r²SCAN+SOC single point with density of states (11 atoms, 75 k-points, 600-point k-mesh for the density of states): 37 s on 16 vCPUs (AMD EPYC).", "Together these used 32 vCPU-minutes."]}}